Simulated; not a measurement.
{"formula": "MnTi2O5", "space_group": "C2/c", "property": "Bader charges", "method": {"name": "r²SCAN+U (U = 1.7 eV on Mn and 1.4 eV on Ti), with Bader's analysis of the density", "program": "our DFT code", "known_error": "In our tests on over 100 crystals, our DFT code's and VASP's mean charges of an element differed by 0.01 e in the median, and by about 0.3 e at most, in perchlorates, where our DFT code's match a calculation with all the electrons."}, "notes": ["Sites are numbered by element in the order of the structure's list, and are given only where an element's atoms differ by 0.05 e or more.", "A Bader charge is not an oxidation state: in a salt it's usually smaller, and in an alloy it also counts how the atoms share the space.", "Our own script averages the atoms' charges, and gives any maximum of the density on a bond between two like atoms of a non-metal or metalloid to those atoms.", "The remaining notes are on the crystal's structure and ground state.", "In our tests on oxides of divalent Mn or Ni, the gap in r²SCAN with a U was mostly too narrow, by up to 1.8 eV.", "r²SCAN+U can choose the wrong magnetic order, or give one to a crystal that really has none."], "caution": "The crystal's structure or ground state is in some doubt; see the notes after the results.", "values": {"mean_charges_e": {"Mn": 1.59, "Ti": 2.37, "O": -1.26}, "charges_of_unlike_sites_e": {"O1": -1.3, "O2": -1.29, "O3": -1.22}, "mean_basin_volumes_Å3": {"Mn": 9.8, "Ti": 7.0, "O": 12.9}}, "structure": {"cell": {"a": 10.017, "b": 5.297, "c": 7.09, "beta": 110.13}, "sites": [["Mn", "4a", 0, 0, 0], ["Ti", "8f", 0.1337, 0.4863, 0.2178], ["O", "4e", 0, 0.2264, 0.25], ["O", "8f", 0.0866, 0.362, 0.9434], ["O", "8f", 0.1984, 0.1801, 0.6704]], "relaxed_in": "r²SCAN+U (U = 1.7 eV on Mn and 1.4 eV on Ti)", "starting_structure": "a calculated one from the Open Quantum Materials Database"}, "ground_state": {"method": "r²SCAN+U", "program": "our DFT code", "energy_above_hull_meV_per_atom": 35, "magnetic_order": "antiferromagnetic"}, "notes_on_the_results": {"notes": ["The remaining notes are on the crystal's structure and ground state.", "Another structure of this formula, one built by analogy in space group Cmcm, lies 19 meV per atom below the crystal."]}, "run_times": {"this_property": ["Our DFT code, r²SCAN+U single point with Bader charges (16 atoms, 245 k-points, spin-polarised): 55 s on 16 vCPUs (AMD EPYC)."]}}